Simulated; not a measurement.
{"formula": "NaCuCrS3", "space_group": "P2_1/m", "property": "electric field gradients and quadrupole couplings", "method": {"name": "r²SCAN", "program": "dft", "known_error": "In our tests on 74 crystals, none a known magnet or with a U, 83 quadrupole couplings lay typically 10% from the measured ones, but small ones can be far off, and in four salts with nearly degenerate d orbitals Fe's Mössbauer splittings were mostly 1.6 to 3 times too large."}, "notes": ["The gradients are for atoms at rest. Vzz is the tensor's principal value of largest size. A coupling is the size of eQVzz/h, for the isotope's tabulated quadrupole moment Q (Stone, IAEA, INDC(NDS)-0833, 2021). A site's number counts its element's sites in the structure's order.", "The gradients are those of the magnetic state, whose order, uneven filling of the orbitals or slight distortion can give a site a gradient or an asymmetry that the structure's symmetry forbids. Where it makes a site's atoms differ, the largest is given. An NQR line leaves out the hyperfine field of that order, which would split it.", "The remaining notes are on the crystal's structure and ground state.", "Without a U, r²SCAN can turn an insulating sulfide or selenide with moments into a metal, as r²SCAN did GaV₄S₈ in our tests, though most such metals had no gap in HSE06 either.", "r²SCAN can give a metal moments that are too large, or that the real one lacks, and can choose the wrong order."], "caution": "Some of these results are doubtful; see the notes after them.", "values": {"sites": {"Na": {"Vzz_1e21_V_per_m2": 0.33, "asymmetry": 0.54, "isotope": "23Na", "quadrupole_coupling_size_MHz": 0.827, "highest_NQR_line_MHz": 0.433}, "Cu": {"Vzz_1e21_V_per_m2": 4.1, "asymmetry": 0.63, "Vzz_axis": "at 85° to its shortest bond (to S)", "isotope": "63Cu", "quadrupole_coupling_size_MHz": 21.8, "highest_NQR_line_MHz": 11.6}, "Cr": {"Vzz_1e21_V_per_m2": 1.62, "asymmetry": 0.27, "isotope": "53Cr", "quadrupole_coupling_size_MHz": 5.86, "highest_NQR_line_MHz": 2.97}, "S1": {"Vzz_1e21_V_per_m2": -2.44, "asymmetry": 0.19, "isotope": "33S", "quadrupole_coupling_size_MHz": 4.09, "highest_NQR_line_MHz": 2.06}, "S2": {"Vzz_1e21_V_per_m2": -3.64, "asymmetry": 0.3, "isotope": "33S", "quadrupole_coupling_size_MHz": 6.11, "highest_NQR_line_MHz": 3.1}, "S3": {"Vzz_1e21_V_per_m2": -6.61, "asymmetry": 0.07, "isotope": "33S", "quadrupole_coupling_size_MHz": 11.1, "highest_NQR_line_MHz": 5.55}}}, "structure": {"cell": {"a": 7.592, "b": 3.542, "c": 8.624, "beta": 108.97}, "sites": [["Na", "2e", 0.2151, 0.25, 0.2391], ["Cu", "2e", 0.0846, 0.25, 0.6025], ["Cr", "2e", 0.6766, 0.25, 0.1518], ["S", "2e", 0.1137, 0.25, 0.8674], ["S", "2e", 0.5434, 0.25, 0.8589], ["S", "2e", 0.7616, 0.25, 0.4566]], "relaxed_in": "r²SCAN", "starting_structure": "a calculated one from the Alexandria database"}, "ground_state": {"method": "r²SCAN", "program": "dft", "energy_above_hull_meV_per_atom": 72, "magnetic_order": "ferromagnetic", "kind_of_order_is_decided_in_this_method": false}, "notes_on_the_results": {"notes": ["By Löwdin's projections, Cu's d orbitals hold 9.64 electrons, and dxy + dx²−y² − (dxz + dyz)/2 − dz² is +0.07, with z along the axis of Vzz. These counts move charge from anions to cations, so they compare only between sites with like neighbours, and to about 0.03 electron. A positive imbalance makes Vzz more positive, but uneven p orbitals, which aren't counted, often outweigh it.", "At Na, Cr, S1, S2 and S3, a coarser mesh of k-points may change the gradient by up to a quarter, or by 0.04 × 10²¹ V/m² where it is small.", "The remaining notes are on the crystal's structure and ground state.", "The magnetic order is undecided, since the lowest states are too close to rank with confidence."]}, "run_times": {"this_property": ["r²SCAN single point with electric field gradients, 2 runs (12 atoms, spin-polarised): 42 s (420 k-points) and 1.8 min (840 k-points) on 16 vCPUs (Intel Xeon).", "r²SCAN single point (12 atoms, 420 k-points, spin-polarised): 70 s on 16 vCPUs (Intel Xeon).", "Together these used 59 vCPU-minutes."]}}